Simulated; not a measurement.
{"formula": "Sr3Mg4In2", "space_group": "C2/m", "property": "relaxed structure and formation energy", "method": {"name": "r²SCAN", "program": "dft", "known_error": "On alloys and other crystals with few anions or none in our tests, it missed measured formation enthalpies by 0.05 eV per atom and volumes by 1.5% on average. Its competing phases and elements may have used any of our builds. Put on one zero, their energies agreed within 0.13 meV per atom in nine of ten, but about one magnetic run in fifty ended in another state."}, "notes": ["DFT took every step of the relaxation. No distortion of lower symmetry was looked for, except any that an order of spins or orbitals brings, so the crystal may be unstable against one.", "The hull is built from a list of measured and predicted phases of these elements, in the same method. Most of those were relaxed by a learned potential and then loosely by DFT, which in a few left the potential's cell as it was.", "The states at the Fermi level are averaged over about 0.1 eV.", "A label such as Sr1 counts that element's sites, in the structure's order.", "The formation energy is relative to fcc Sr (ferromagnetic in r²SCAN, unlike the real metal; the moments lower that metal by about 8 meV per Sr atom), hcp Mg and tetragonal In.", "Our list of phases has no other structure of this formula, so none was compared."], "values": {"formation_energy_eV_per_atom": -0.26, "energy_above_hull_meV_per_atom": 62, "cohesive_energy_eV_per_atom": 2.15, "band_gap_eV": 0.0, "states_at_fermi_level_per_eV_per_atom": 0.48, "unenhanced_sommerfeld_coefficient_mJ_per_K2_per_mol_of_atoms": 1.14, "density_g_per_cm3": 3.47, "volume_Å3_per_atom": 31.33, "magnetic_order": "none", "dimensions_of_bonding": 3, "is_polar": false, "nearest_neighbours_Å": {"Mg–In": 2.97, "Sr–Mg": 3.48}, "neighbours": {"Sr1": "8 Mg (4 at 3.48, 2 at 3.63 and 2 at 3.77 Å), 4 In at 3.58 Å and 2 Sr at 3.99 Å", "Sr2": "8 Mg at 3.52 to 3.70 Å, 4 In (1 at 3.59, 1 at 3.63 and 2 at 3.64 Å) and 2 Sr at 3.92 and 3.99 Å", "Mg1": "2 In at 2.99 Å, 1 Mg at 3.15 Å and 6 Sr at 3.52 to 3.68 Å", "Mg2": "1 In at 2.97 Å, 2 Mg at 3.10 Å and 6 Sr at 3.48 to 3.77 Å [1 more In at 3.74 Å]", "In": "3 Mg (1 at 2.97 and 2 at 2.99 Å) and 6 Sr at 3.58 to 3.64 Å"}, "lowest_mixture_of_other_formulas": [{"formula": "SrMgIn", "space_group": "P4/nmm", "share_of_atoms": 0.667, "formation_energy_eV_per_atom": -0.428, "structure_is_by_analogy": true}, {"formula": "SrMg2", "space_group": "P6_3/mmc", "share_of_atoms": 0.333, "formation_energy_eV_per_atom": -0.111, "structure_is_from": "the Materials Project"}], "energy_above_that_mixture_meV_per_atom": 62}, "structure": {"cell": {"a": 12.056, "b": 5.212, "c": 9.93, "beta": 115.34}, "sites": [["Sr", "2a", 0, 0, 0], ["Sr", "4i", 0.3345, 0, 0.3362], ["Mg", "4i", 0.0656, 0, 0.3927], ["Mg", "4i", 0.2951, 0, 0.9545], ["In", "4i", 0.3934, 0, 0.7264]], "relaxed_in": "r²SCAN", "before_relaxation": {"source": "a calculated one from the Alexandria database", "space_group": "C2/m", "cell": {"a": 12.02, "b": 5.262, "c": 9.938, "beta": 115.94}, "sites": [["Sr", "2a", 0, 0, 0], ["Sr", "4i", 0.3341, 0, 0.3365], ["Mg", "4i", 0.0626, 0, 0.3914], ["Mg", "4i", 0.2922, 0, 0.9535], ["In", "4i", 0.3931, 0, 0.7265]]}}, "notes_on_the_results": {"notes": ["No moments survive from a start with parallel spins."]}, "run_times": {"relaxation_and_ground_state": ["The learned potential PET-MAD, first guess at the structure, which DFT may not use (9 atoms): 15 s on 4 vCPUs (Intel Xeon).", "r²SCAN single point, 4 runs (9 atoms): from 11 s (120 k-points, light settings) to 20 s (30 k-points, spin-polarised) on 4 vCPUs (AMD EPYC), summing to 58 s.", "r²SCAN single point, 4 runs (9 atoms): from 9 s to 13 s (both of those: 375 k-points) on 16 vCPUs (AMD EPYC), summing to 42 s.", "r²SCAN relaxation, 3 runs (9 atoms): from 10 s (144 k-points, 4 steps) to 26 s (144 k-points, spin-polarised, 6 steps) on 16 vCPUs (AMD EPYC), summing to 52 s.", "r²SCAN single point with band energies (9 atoms, 192 k-points, bands at 252 k-points): 13 s on 16 vCPUs (AMD EPYC).", "Together these used 33 vCPU-minutes."]}}